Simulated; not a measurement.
{"series": "XPS lines: A vacancy of O (3-fold in the interior), in a stack of monoclinic HfO₂(010) between Mo(110) electrodes with 5.6 more O per nm², by its depth", "what_changes": "its depth. The atom with the hole differs too, as each member says", "about": "These values are gathered from the members' own records, and the series may have further members that aren't given here. A pair of members is compared in the methods that have both. The methods disagree on it if two put it in opposite orders, each by more than any stated margin, and it's otherwise too close to tell if one is within that margin. Signs are counted likewise. A percentage is null where the mean size is within the margin. Agreement between methods doesn't show that they're right.", "quantities": [{"quantity": "the change that the defect makes in an atom's Hf 4f binding energy, in eV", "methods_and_checks": ["XPS binding energies by ΔSCF in VASP 6.6.1, with plane waves to 420 eV and PAW potentials, in the meta-GGA r²SCAN, the meta-GGA LAK and the GGA PBEsol, each self-consistent. A binding energy is the total energy with one core electron taken from one atom, less the ground state's, with the atoms held. The valence electrons relax about the hole. The hole is spherical and has no spin, and the other core electrons are frozen, so there are no multiplets, spin–orbit splittings, satellites or widths. The structures were relaxed beforehand in our DFT code's r²SCAN. The runs have the one k-point (¼, ¼, 0), 0.2 eV of Gaussian smearing and no spin. The electron goes to the Fermi level, so the cell stays neutral. The hole's periodic images are removed by this study's own model of a Gaussian charge between grounded plates, with the oxide's calculated optical permittivity. The metal's electrons screen the hole, partly on its own atom, whose gain is counted in the bands within about 1 eV of the Fermi level. Holes are made only in the metal and within about 5.5 Å of it, since in so small a cell a further one and its images can pull the oxide's conduction band down to the Fermi level. The defect has the lowest form that a search found near its site, from starts that were built by rule or proposed by learned potentials. It's named as it was built, and its bonds show what it became. Only a few of the added and near atoms have a hole. Most near ones were picked for a bond to an added atom or for the largest change of their potential in our DFT code, so they aren't typical. The Fermi level sets its charge. Its own images are removed by that model too, with the static permittivity and a charge that is fitted to the far atoms' levels. Each binding energy is calculated as a difference from the same line in a gas. A shift uses no measured value. Against measurements, this study's HSE06 values (r²SCAN's at metals) were off on average by 0.32 eV (28.4%) in 55 shifts of atoms at interfaces or defects (with the right sign in 50 of the 51 of 0.3 eV or more), 0.33 eV (12.1%) in 16 shifts between layers (with the right sign in 16 of the 16 of 0.3 eV or more) and 0.42 eV (42% of a typical shift of 1 eV) in 38 lines counted from another element's or from a metal's Fermi level. Our marks are 25% with nine right signs in ten for each of the first two groups, and 0.5 eV for the third. By those, the first misses. Without GeO₂'s values, whose miss led us to change Ge's PAW file, the first group was 0.29 eV (26.6%) off, and the first misses. 49 more measured values have no calculated one. A measured peak's assignment to a bonding is itself often inferred, and some were measured on another shell, as Ga's and Ge's 3d. As a test of the frozen core, HSE06's shifts between gas molecules were set against all-electron ΔSCF in PySCF: Hf 4f was, on average over 3 shifts, 0.29 eV (21%) too large. Each value is one atom's, in one small model, and atoms of one bonding differ by a few tenths of an eV in a glass. The core is frozen but for the hole."], "members": [{"member": "a vacancy of O (built at O79), 1.9 Å into the monoclinic HfO₂(010) from the electrode's outer plane at interface 1: Hf91, 2.0 Å from the defect's centre, with bonds to six O and one Mo", "note": "In PBEsol the hole on Hf91 with the defect takes much of an electron from the metal, so its line is a well-screened state's, up to about 1 eV under the poorly screened one.", "r²SCAN": -0.13, "LAK": -0.17, "PBEsol": -0.05}, {"member": "a vacancy of O (built at O255), 1.7 Å into the monoclinic HfO₂(010) from the electrode's outer plane at interface 2: Hf234, 2.0 Å from the defect's centre, with bonds to five O and one Mo", "note": "In r²SCAN, LAK and PBEsol the hole on Hf234 with the defect takes much of an electron from the metal, so its line is a well-screened state's, up to about 1 eV under the poorly screened one. In r²SCAN, LAK and PBEsol the hole on Hf234 in the clean stack takes much of an electron from the metal, so its line is a well-screened state's, up to about 1 eV under the poorly screened one.", "r²SCAN": -0.15, "LAK": -0.16, "PBEsol": -0.1}], "agreement": {"margin": 0.1, "all methods": {"on_each_member's_sign": {"agree": 0, "disagree": 0, "too_close_to_tell": 2}, "on_each_pair's_order": {"agree": 0, "disagree": 0, "too_close_to_tell": 1}}, "LAK against r²SCAN": {"on_each_member's_sign": {"agree": 2, "disagree": 0}, "on_each_pair's_order": {"agree": 0, "disagree": 0, "too_close_to_tell": 1}, "mean_difference": -0.025, "mean_absolute_difference_as_percent_of_the_mean_size": 17.9, "mean_absolute_difference_in_changes_between_members_as_percent_of_their_mean_size": null}, "PBEsol against r²SCAN": {"on_each_member's_sign": {"agree": 0, "disagree": 0, "too_close_to_tell": 2}, "on_each_pair's_order": {"agree": 0, "disagree": 0, "too_close_to_tell": 1}, "mean_difference": 0.065, "mean_absolute_difference_as_percent_of_the_mean_size": 46.4, "mean_absolute_difference_in_changes_between_members_as_percent_of_their_mean_size": null}}}, {"quantity": "the change that the defect makes in an atom's Mo 3d binding energy, in eV", "methods_and_checks": ["XPS binding energies by ΔSCF in VASP 6.6.1, with plane waves to 420 eV and PAW potentials, in the meta-GGA r²SCAN, the meta-GGA LAK and the GGA PBEsol, each self-consistent. A binding energy is the total energy with one core electron taken from one atom, less the ground state's, with the atoms held. The valence electrons relax about the hole. The hole is spherical and has no spin, and the other core electrons are frozen, so there are no multiplets, spin–orbit splittings, satellites or widths. The structures were relaxed beforehand in our DFT code's r²SCAN. The runs have the one k-point (¼, ¼, 0), 0.2 eV of Gaussian smearing and no spin. The electron goes to the Fermi level, so the cell stays neutral. The hole's periodic images are removed by this study's own model of a Gaussian charge between grounded plates, with the oxide's calculated optical permittivity. The metal's electrons screen the hole, partly on its own atom, whose gain is counted in the bands within about 1 eV of the Fermi level. Holes are made only in the metal and within about 5.5 Å of it, since in so small a cell a further one and its images can pull the oxide's conduction band down to the Fermi level. The defect has the lowest form that a search found near its site, from starts that were built by rule or proposed by learned potentials. It's named as it was built, and its bonds show what it became. Only a few of the added and near atoms have a hole. Most near ones were picked for a bond to an added atom or for the largest change of their potential in our DFT code, so they aren't typical. The Fermi level sets its charge. Its own images are removed by that model too, with the static permittivity and a charge that is fitted to the far atoms' levels. Each binding energy is calculated as a difference from the same line in a gas, and put on an absolute scale by the measured Mo 3d₅/₂ at 233.9 eV in Mo(C₅H₅)₂H₂ (as given in Wiebelhaus, Inorg. Chem.). A shift uses no measured value. Against measurements, this study's HSE06 values (r²SCAN's at metals) were off on average by 0.32 eV (28.4%) in 55 shifts of atoms at interfaces or defects (with the right sign in 50 of the 51 of 0.3 eV or more), 0.33 eV (12.1%) in 16 shifts between layers (with the right sign in 16 of the 16 of 0.3 eV or more) and 0.42 eV (42% of a typical shift of 1 eV) in 38 lines counted from another element's or from a metal's Fermi level. Our marks are 25% with nine right signs in ten for each of the first two groups, and 0.5 eV for the third. By those, the first misses. Without GeO₂'s values, whose miss led us to change Ge's PAW file, the first group was 0.29 eV (26.6%) off, and the first misses. 49 more measured values have no calculated one. A measured peak's assignment to a bonding is itself often inferred, and some were measured on another shell, as Ga's and Ge's 3d. As a test of the frozen core, HSE06's shifts between gas molecules were set against all-electron ΔSCF in PySCF: Mo 3d was, in one shift, 0.33 eV (7%) too large. Each value is one atom's, in one small model, and atoms of one bonding differ by a few tenths of an eV in a glass. The core is frozen but for the hole."], "members": [{"member": "a vacancy of O (built at O79), 1.9 Å into the monoclinic HfO₂(010) from the electrode's outer plane at interface 1: Mo64, 2.0 Å from the defect's centre, with bonds to ten Mo and two Hf", "r²SCAN": -0.31, "LAK": -0.3, "PBEsol": -0.28}, {"member": "a vacancy of O (built at O255), 1.7 Å into the monoclinic HfO₂(010) from the electrode's outer plane at interface 2: Mo9, 2.2 Å from the defect's centre, with bonds to ten Mo and one O", "r²SCAN": -0.31, "LAK": -0.3, "PBEsol": -0.3}], "agreement": {"margin": 0.1, "all methods": {"on_each_member's_sign": {"agree": 2, "disagree": 0}, "on_each_pair's_order": {"agree": 0, "disagree": 0, "too_close_to_tell": 1}}, "LAK against r²SCAN": {"on_each_member's_sign": {"agree": 2, "disagree": 0}, "on_each_pair's_order": {"agree": 0, "disagree": 0, "too_close_to_tell": 1}, "mean_difference": 0.01, "mean_absolute_difference_as_percent_of_the_mean_size": 3.2, "mean_absolute_difference_in_changes_between_members_as_percent_of_their_mean_size": null}, "PBEsol against r²SCAN": {"on_each_member's_sign": {"agree": 2, "disagree": 0}, "on_each_pair's_order": {"agree": 0, "disagree": 0, "too_close_to_tell": 1}, "mean_difference": 0.02, "mean_absolute_difference_as_percent_of_the_mean_size": 6.5, "mean_absolute_difference_in_changes_between_members_as_percent_of_their_mean_size": null}}}, {"quantity": "the change that the defect makes in an atom's O 1s binding energy, in eV", "methods_and_checks": ["XPS binding energies by ΔSCF in VASP 6.6.1, with plane waves to 420 eV and PAW potentials, in the meta-GGA r²SCAN, the meta-GGA LAK and the GGA PBEsol, each self-consistent. A binding energy is the total energy with one core electron taken from one atom, less the ground state's, with the atoms held. The valence electrons relax about the hole. The hole is spherical and has no spin, and the other core electrons are frozen, so there are no multiplets, spin–orbit splittings, satellites or widths. The structures were relaxed beforehand in our DFT code's r²SCAN. The runs have the one k-point (¼, ¼, 0), 0.2 eV of Gaussian smearing and no spin. The electron goes to the Fermi level, so the cell stays neutral. The hole's periodic images are removed by this study's own model of a Gaussian charge between grounded plates, with the oxide's calculated optical permittivity. The metal's electrons screen the hole, partly on its own atom, whose gain is counted in the bands within about 1 eV of the Fermi level. Holes are made only in the metal and within about 5.5 Å of it, since in so small a cell a further one and its images can pull the oxide's conduction band down to the Fermi level. The defect has the lowest form that a search found near its site, from starts that were built by rule or proposed by learned potentials. It's named as it was built, and its bonds show what it became. Only a few of the added and near atoms have a hole. Most near ones were picked for a bond to an added atom or for the largest change of their potential in our DFT code, so they aren't typical. The Fermi level sets its charge. Its own images are removed by that model too, with the static permittivity and a charge that is fitted to the far atoms' levels. Each binding energy is calculated as a difference from the same line in a gas, and put on an absolute scale by the measured O 1s at 539.9 eV in H₂O (as given in Huang, J. Chem. Theory Comput., 20, 7990, 2024). A shift uses no measured value. Against measurements, this study's HSE06 values (r²SCAN's at metals) were off on average by 0.32 eV (28.4%) in 55 shifts of atoms at interfaces or defects (with the right sign in 50 of the 51 of 0.3 eV or more), 0.33 eV (12.1%) in 16 shifts between layers (with the right sign in 16 of the 16 of 0.3 eV or more) and 0.42 eV (42% of a typical shift of 1 eV) in 38 lines counted from another element's or from a metal's Fermi level. Our marks are 25% with nine right signs in ten for each of the first two groups, and 0.5 eV for the third. By those, the first misses. Without GeO₂'s values, whose miss led us to change Ge's PAW file, the first group was 0.29 eV (26.6%) off, and the first misses. 49 more measured values have no calculated one. A measured peak's assignment to a bonding is itself often inferred, and some were measured on another shell, as Ga's and Ge's 3d. Of the shifts in the first two groups, O's 12 were 0.50 eV (32.1%) off. As a test of the frozen core, HSE06's shifts between gas molecules were set against all-electron ΔSCF in PySCF: O 1s was, on average over 15 shifts, 0.02 eV (1%) off. Each value is one atom's, in one small model, and atoms of one bonding differ by a few tenths of an eV in a glass. The core is frozen but for the hole."], "members": [{"member": "a vacancy of O (built at O79), 1.9 Å into the monoclinic HfO₂(010) from the electrode's outer plane at interface 1: O97, 2.2 Å from the defect's centre, with bonds to four Hf", "r²SCAN": 0.15, "LAK": 0.13, "PBEsol": 0.14}, {"member": "a vacancy of O (built at O255), 1.7 Å into the monoclinic HfO₂(010) from the electrode's outer plane at interface 2: O226, 2.3 Å from the defect's centre, with bonds to three Hf", "r²SCAN": 0.16, "LAK": 0.15, "PBEsol": 0.16}, {"member": "a vacancy of O (built at O255), 1.7 Å into the monoclinic HfO₂(010) from the electrode's outer plane at interface 2: O254, 2.2 Å from the defect's centre, with bonds to three Mo and one Hf", "r²SCAN": 0.2, "LAK": 0.2, "PBEsol": 0.18}], "agreement": {"margin": 0.1, "all methods": {"on_each_member's_sign": {"agree": 3, "disagree": 0}, "on_each_pair's_order": {"agree": 0, "disagree": 0, "too_close_to_tell": 3}}, "LAK against r²SCAN": {"on_each_member's_sign": {"agree": 3, "disagree": 0}, "on_each_pair's_order": {"agree": 0, "disagree": 0, "too_close_to_tell": 3}, "mean_difference": -0.01, "mean_absolute_difference_as_percent_of_the_mean_size": 5.9, "mean_absolute_difference_in_changes_between_members_as_percent_of_their_mean_size": null}, "PBEsol against r²SCAN": {"on_each_member's_sign": {"agree": 3, "disagree": 0}, "on_each_pair's_order": {"agree": 0, "disagree": 0, "too_close_to_tell": 3}, "mean_difference": -0.01, "mean_absolute_difference_as_percent_of_the_mean_size": 5.9, "mean_absolute_difference_in_changes_between_members_as_percent_of_their_mean_size": null}}}]}